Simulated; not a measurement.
{"formula": "AgCuAl2Se4", "space_group": "I-42m", "property": "refractive index and optical absorption", "method": {"name": "r²SCAN by independent particles, moved to HSE06's gap, without excitons, local fields, phonons or spin–orbit coupling", "program": "dft", "known_error": "In our tests on 54 crystals with direct gaps over 1.2 eV, it missed the refractive index measured below the gap by 3% on average, while Abbe numbers were about a quarter too high, and absorption near the edge was often only half the measured."}, "notes": ["The onsets share the error of HSE06's gap. In our tests on 80 compounds of Cu or Ag, HSE06 missed the measured gap by 0.35 eV on average, and was usually too narrow.", "The remaining notes are on the crystal's structure and ground state.", "r²SCAN puts Cu's and Ag's filled d levels too high, so such a compound's gap is typically 0.6 to 1.1 eV too narrow, and can close."], "caution": "Some of these results are doubtful; see the notes after them.", "values": {"refractive_index_at_long_wavelengths": 2.49, "electronic_permittivity": 6.19, "refractive_index_at_589_nm": 2.67, "refractive_index_at_589_nm_by_polarisation": {"across c": 2.63, "along c": 2.76}, "birefringence_at_long_wavelengths": 0.069, "birefringence_at_589_nm": 0.125, "abbe_number": null, "onset_of_direct_absorption_at_1_per_μm_eV": 1.8, "onset_above_band_gap_eV": 0.05, "onset_of_direct_absorption_at_10_per_μm_eV": 3.28, "direct_absorption_at_589_nm_per_μm": 2.2, "efficiency_of_an_ideal_solar_cell_0.5_μm_thick_by_direct_absorption_percent": 24.5}, "structure": {"cell": {"a": 5.594, "c": 11.774}, "sites": [["Ag", "2a", 0, 0, 0], ["Cu", "2b", 0, 0, 0.5], ["Al", "4d", 0, 0.5, 0.25], ["Se", "8i", 0.2345, 0.2345, 0.368]], "relaxed_in": "r²SCAN", "starting_structure": "a calculated one from the Alexandria database"}, "ground_state": {"method": "r²SCAN", "program": "dft", "energy_above_hull_meV_per_atom": 34, "magnetic_order": "none"}, "notes_on_the_results": {"notes": ["Every transition is moved up by 0.66 eV, which makes the least direct gap 1.75 eV, as in HSE06. That is also its band gap.", "The transition across r²SCAN's least direct gap, at Γ, is allowed: its Kane energy 2|p|²/m is 2.9 eV, as a mean over polarisations (4.4 across c and 0.00 along c). That is summed over the 2 transitions within about 0.03 eV of the lowest.", "Some polarisation reaches 1 per μm at 1.78 eV, and at 2.34 eV all of them do, a spread of 0.57 eV. By axis, it is first reached at 1.78 eV across c and 2.34 eV along c.", "Up to 9 eV, the mean ε₂, smoothed, has peaks of 10 at 6.5 eV and 9.3 at 7.4 eV.", "Light of 589 nm lies above the direct gap, so the index there is the real part of a complex one, which we haven't tested and which can change fast with the wavelength. The mean index rises by 0.0614 from 656 to 486 nm, for an Abbe number of 27.2, which doesn't count, since the crystal absorbs at or near those wavelengths.", "Sunlight (AM1.5G) offers 21.0 mA/cm² above the band gap of 1.75 eV, of which a film 500 nm thick on a mirror, with no reflection at its front, absorbs 18.4. With only the radiative loss of a perfect absorber with that gap, a film's efficiency would be 24.5%."]}, "run_times": {"this_property": ["HSE06 single point (8 atoms, 75 k-points): 31 s on 16 vCPUs (Intel Xeon).", "r²SCAN single point with independent-particle optics, 2 runs (8 atoms, 5×5×5 k-mesh): 14 s (1 k-point for the optics, 13 empty bands) and 55 s (35 empty bands) on 4 vCPUs (AMD EPYC).", "Together these used 13 vCPU-minutes."]}}